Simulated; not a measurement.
{"formula": "C12H16Br2", "space_group": "P2_1/c", "property": "relaxed structure and formation energy", "method": {"name": "r²SCAN+rVV10", "program": "dft", "known_error": "On molecular and organic crystals with hydrogen in our tests, none with a Hubbard U, it put 14 formation energies 0.1 eV per atom below their measured enthalpies, and made volumes 5% too small, on average. Its competing phases and elements may have used any of our builds. Put on one zero, their energies agreed within 0.13 meV per atom in nine of ten, but about one magnetic run in fifty ended in another state."}, "notes": ["The hull is built from a list of measured and predicted phases of these elements, in the same method. Most of those were relaxed by a learned potential and then loosely by DFT, which in a few left the potential's cell as it was.", "The formation energy leaves out zero-point energy, which matters with so much hydrogen.", "The cohesive energy is relative to free atoms, and not to free molecules.", "An organic compound can lie far above the hull and still keep, since its bonds change only over high barriers.", "The groups are judged by their atoms' distances, and leave out bonds to metals.", "A label such as C1 counts that element's sites, in the structure's order.", "The formation energy is relative to graphite, H₂ molecules and solid Br₂.", "Our list of phases has no other structure of this formula, so none was compared.", "In a crystal of molecules, the gap in r²SCAN+rVV10 was typically 35 to 45% narrower than by G₀W₀ in our tests."], "values": {"formation_energy_eV_per_atom": -0.113, "energy_above_hull_meV_per_atom": 72, "cohesive_energy_eV_per_atom": 4.54, "band_gap_eV": 2.9, "gap_is_direct": false, "least_direct_gap_eV": 3.2, "density_g_per_cm3": 1.92, "volume_Å3_per_atom": 9.23, "magnetic_order": "none", "covalent_groups_of_non_metals_per_formula_unit": {"C12H16Br2": 1}, "dimensions_of_bonding": 0, "is_polar": false, "nearest_neighbours_Å": {"C–H": 1.08, "C–C": 1.4, "C–Br": 2.01}, "neighbours": {"C1, C2 and C4": "3 C at 1.40 to 1.50 Å", "C3 and C6": "3 H at 1.09 to 1.10 Å and 1 C at 1.50 Å", "C5": "2 H at 1.08 Å (109° apart), 1 C at 1.48 Å and 1 Br at 2.01 Å (C–C–Br 112°)", "H1, H2, H3, H4, H5, H6, H7 and H8": "1 C at 1.08 to 1.10 Å", "Br": "1 C at 2.01 Å"}, "lowest_mixture_of_other_formulas": [{"formula": "CH4", "space_group": "I-43m", "share_of_atoms": 0.583, "formation_energy_eV_per_atom": -0.258, "structure_is_from": "the Materials Project"}, {"formula": "C", "share_of_atoms": 0.283}, {"formula": "HBr", "space_group": "Cmc2_1", "share_of_atoms": 0.133, "formation_energy_eV_per_atom": -0.264, "structure_is_from": "the Materials Project"}], "energy_above_that_mixture_meV_per_atom": 72}, "structure": {"cell": {"a": 7.889, "b": 4.267, "c": 16.49, "beta": 94.16}, "sites": [["C", "4e", 0.0549, 0.0469, 0.4212], ["C", "4e", 0.0959, 0.6848, 0.0552], ["C", "4e", 0.1046, 0.0897, 0.3355], ["C", "4e", 0.1537, 0.6338, 0.9776], ["C", "4e", 0.1935, 0.6027, 0.6124], ["C", "4e", 0.3216, 0.73, 0.4579], ["H", "4e", -0.0077, 0.0927, 0.2928], ["H", "4e", 0.1172, 0.4897, 0.656], ["H", "4e", 0.1867, 0.5984, 0.8171], ["H", "4e", 0.1736, 0.3091, 0.3273], ["H", "4e", 0.267, 0.0725, 0.0828], ["H", "4e", 0.3123, 0.4779, 0.4458], ["H", "4e", 0.3719, 0.6598, 0.9052], ["H", "4e", 0.416, 0.7605, 0.509], ["Br", "4e", 0.3696, 0.6641, 0.1832]], "relaxed_in": "r²SCAN+rVV10", "before_relaxation": {"source": "a measured one from the Crystallography Open Database", "space_group": "P2_1/c", "cell": {"a": 7.942, "b": 4.416, "c": 16.813, "beta": 94.53}, "sites": [["C", "4e", 0.0549, 0.0378, 0.4229], ["C", "4e", 0.0945, 0.6755, 0.0557], ["C", "4e", 0.1072, 0.0692, 0.3389], ["C", "4e", 0.151, 0.6336, 0.9794], ["C", "4e", 0.1912, 0.6198, 0.6139], ["C", "4e", 0.3168, 0.7266, 0.46], ["H", "4e", 0.0071, 0.1057, 0.3023], ["H", "4e", 0.1119, 0.5201, 0.6481], ["H", "4e", 0.1629, 0.6174, 0.8235], ["H", "4e", 0.1856, 0.2397, 0.3364], ["H", "4e", 0.2475, 0.04, 0.0843], ["H", "4e", 0.2994, 0.512, 0.447], ["H", "4e", 0.3589, 0.6684, 0.9142], ["H", "4e", 0.3994, 0.7458, 0.5062], ["Br", "4e", 0.3636, 0.6531, 0.1818]]}}, "measured": ["Measured at 173 K: a = 7.942 Å, b = 4.416 Å, c = 16.813 Å and β = 94.53° (Song et al., Zeitschrift für Kristallographie - New Crystal Structures, 2022; COD 8107225). The relaxed volume is 5.8% smaller. In the measured cell, the relaxed fractional coordinates put every atom but H within 0.11 Å of its measured place, and every H within 0.36 Å. A measured place of H is often rough, above all where it was found with X-rays, which hardly see H and put it too near the atom that it is bonded to."], "notes_on_the_results": {"notes": ["DFT reaches this structure both by itself and after a learned potential has taken the relaxation's first steps. No distortion of lower symmetry was looked for, except any that an order of spins or orbitals brings, so the crystal may be unstable against one.", "Its volume ends 6% smaller than in the measured structure from which it began. The calculation leaves out thermal and zero-point expansion.", "The strongest bonds, judged by their lengths, form separate C₁₂H₁₆Br₂ groups, and the shortest contact between those is H–H at 2.29 Å. Between atoms other than H it is C–C at 3.42 Å.", "No moments survive from a start with parallel spins.", "The band gap is indirect, from the zone-boundary point k = (0.5, 0.5, −0.5) to the zone-boundary point k = (0.5, 0, 0). The least direct gap lies at the zone-boundary point k = (0.5, 0, 0). Here k is in the reciprocal axes of the conventional cell."]}, "run_times": {"relaxation_and_ground_state": ["The learned potential PET-MAD, first guess at the structure, which DFT may not use (60 atoms): 45 s on 4 vCPUs (AMD EPYC).", "r²SCAN+rVV10 single point, 2 runs (60 atoms, spin-polarised): 15 s (18 k-points) and 22 s (16 k-points) on 16 vCPUs (Intel Xeon).", "r²SCAN+rVV10 relaxation, 4 runs (60 atoms): from 11 s (18 k-points, 2 steps) to 26 s (18 k-points, 12 steps) on 16 vCPUs (Intel Xeon), summing to 83 s.", "r²SCAN+rVV10 single point with band energies, 2 runs (60 atoms, 18 k-points): 16 s (bands at 52 k-points) and 18 s (bands at 42 k-points) on 16 vCPUs (Intel Xeon).", "Together these used 44 vCPU-minutes."]}}